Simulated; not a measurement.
{"formula": "Fr2Mg2Po3", "space_group": "C2/m", "property": "orbital make-up of the electronic states", "method": {"name": "r²SCAN+rVV10, with Löwdin's projections of the states", "program": "our DFT code", "known_error": "In our tests on 61 crystals, our DFT code and VASP agreed within 0.05 eV on a centre and 1 point on a share nine times in ten, but another choice of orbitals often changes a share by 10 to 60% of itself, and typically moves a centre by 0.1 eV, or by 0.3 for an early metal's d and 0.7 for a metal's p."}, "notes": ["Our DFT code projects the states on free atoms' orbitals, made orthogonal by Löwdin's method, and our own script averages over energy, so counts and shares are approximate.", "A shell's centre is the mean energy of the middle 80% of its filled states, over all its element's atoms, and its marks are the means around their 10% and 90% points. Its count includes its share of the bonds, so a formally empty shell has one too.", "Energies are from the valence-band top, and states are counted down to −17 eV. A shell may have gaps between its marks, so its centre is a mean and needn't be a level. Weight in a distant band can pull a mark far out, and the centre too.", "The shares of the highest filled and the lowest empty state are means over any states that are degenerate with them. Those within 0.3 eV can differ, since a flatter band nearby can outweigh that state.", "These states are calculated without spin–orbit coupling, which would split Po 6p, and could mix or swap the make-up of the band edges.", "The remaining notes are on the crystal's structure and ground state.", "Nearly all the compounds of Fr and Po from which the hull is built are copies of like elements' compounds, so a missing competing phase is likelier than usual.", "The ground state's two gaps alone don't show whether spin–orbit coupling has inverted the bands.", "Without spin–orbit coupling, the gap in r²SCAN+rVV10 of a compound of Pb, Bi or Po can be far wider than the real one, as it is in PbTe and Bi₂Te₃.", "With spin–orbit coupling a gap in r²SCAN+rVV10 is usually too narrow, unless the bands are inverted, so it needn't be nearer the real one than the gap without."], "caution": "Some of these results are doubtful; see the notes after them.", "structure": {"cell": {"a": 15.655, "b": 4.782, "c": 9.775, "beta": 123.33}, "sites": [["Fr", "4i", 0.4317, 0, 0.6489], ["Mg", "4i", 0.1963, 0, 0.0648], ["Po", "2a", 0, 0, 0], ["Po", "4i", 0.1862, 0, 0.7557]], "relaxed_in": "r²SCAN+rVV10", "starting_structure": "a guess, made by putting other elements into another crystal's structure, with its cell estimated from like compounds, by learned potentials and a fit to DFT's volumes"}, "values": {"filled_shells": {"Po 6p": {"electrons_per_atom": 5.3, "centre_eV": -1.72, "lower_mark_eV": -3.5, "upper_mark_eV": -0.6}}, "shares_within_0.3_eV_of_the_valence_band_top_percent": {"Po 6p": 96, "the rest": 4}, "shares_within_0.3_eV_of_the_conduction_band_bottom_percent": {"Po 6p": 10, "the rest": 90}, "shares_of_the_highest_filled_state_percent": {"Po 6p": 97, "the rest": 3}, "shares_of_the_lowest_empty_state_percent": {"Po 6p": 3, "the rest": 97}}, "ground_state": {"method": "r²SCAN+rVV10", "program": "our DFT code", "energy_above_hull_meV_per_atom": 45, "magnetic_order": "none"}, "notes_on_the_results": {"notes": ["The rest of the states lies in shells that aren't named, such as most elements' outer s, or in no orbital, as between the atoms. At the conduction-band bottom it is so large that the named shells are a poor description. Most metals' empty p shells aren't projected on, so their neighbours' counts and shares take in part of that weight."]}, "run_times": {"this_property": ["Our DFT code, r²SCAN+rVV10 single point with density of states (7 atoms, 6×6×6 k-mesh, 13×13×13 k-mesh for the density of states): 88 s on 16 vCPUs (Intel Xeon)."]}}